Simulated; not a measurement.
{"formula": "KH2F4", "space_group": "P-1", "property": "Bader charges", "method": {"name": "r²SCAN+rVV10, with Bader's analysis of the density", "program": "our DFT code", "known_error": "In our tests on over 100 crystals, our DFT code's and VASP's mean charges of an element differed by 0.01 e in the median, and by about 0.3 e at most, in perchlorates, where our DFT code's match a calculation with all the electrons."}, "notes": ["Sites are numbered by element in the order of the structure's list, and are given only where an element's atoms differ by 0.05 e or more.", "A Bader charge is not an oxidation state: in a salt it's usually smaller, and in an alloy it also counts how the atoms share the space.", "Our own script averages the atoms' charges, and gives any maximum of the density on a bond between two like atoms of a non-metal or metalloid to those atoms.", "The remaining notes are on the crystal's structure and ground state.", "Where the moments lie on non-metals, the gap in r²SCAN+rVV10 can be far narrower than a hybrid functional's.", "r²SCAN+rVV10 can choose the wrong magnetic order, or give one to a crystal that really has none."], "values": {"mean_charges_e": {"K": 0.92, "H": 0.75, "F": -0.6}, "charges_of_unlike_sites_e": {"F1": -0.42, "F2": -0.42, "F3": -0.78, "F4": -0.78}, "mean_basin_volumes_Å3": {"K": 18.7, "H": 0.9, "F": 16.1}}, "structure": {"cell": {"a": 4.666, "b": 6.066, "c": 6.632, "alpha": 85.03, "beta": 69.89, "gamma": 76.06}, "sites": [["K", "2i", 0.1472, 0.251, 0.207], ["H", "2i", 0.2138, 0.1221, 0.7373], ["H", "2i", 0.4522, 0.6259, 0.2664], ["F", "2i", 0.1119, 0.3094, 0.6158], ["F", "2i", 0.2327, 0.8117, 0.3892], ["F", "2i", 0.2761, 0.9988, 0.8299], ["F", "2i", 0.3966, 0.4968, 0.8268]], "relaxed_in": "r²SCAN+rVV10", "starting_structure": "a calculated one from the Alexandria database"}, "ground_state": {"method": "r²SCAN+rVV10", "program": "our DFT code", "energy_above_hull_meV_per_atom": 50, "magnetic_order": "antiferromagnetic", "kind_of_order_is_decided_in_this_method": false}, "notes_on_the_results": {"notes": ["The remaining notes are on the crystal's structure and ground state.", "The crystal's structure is within 0.1 Å of space group C2/c.", "The crystal's relaxation began in space group Fddd with 14 atoms in the primitive cell, and didn't keep that symmetry."]}, "run_times": {"this_property": ["Our DFT code, r²SCAN+rVV10 single point with Bader charges (28 atoms, 120 k-points, spin-polarised): 38 s on 16 vCPUs (Intel Xeon)."]}}